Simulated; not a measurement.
{"formula": "CuSe2Br", "space_group": "P2_1/c", "property": "orbital make-up of the electronic states", "method": {"name": "r²SCAN+rVV10, with Löwdin's projections of the states", "program": "our DFT code", "known_error": "In our tests on 61 crystals, our DFT code and VASP agreed within 0.05 eV on a centre and 1 point on a share nine times in ten, but another choice of orbitals often changes a share by 10 to 60% of itself, and typically moves a centre by 0.1 eV, or by 0.3 for an early metal's d and 0.7 for a metal's p."}, "notes": ["Our DFT code projects the states on free atoms' orbitals, made orthogonal by Löwdin's method, and our own script averages over energy, so counts and shares are approximate.", "A shell's centre is the mean energy of the middle 80% of its filled states, over all its element's atoms, and its marks are the means around their 10% and 90% points. Its count includes its share of the bonds, so a formally empty shell has one too.", "Energies are from the valence-band top, and states are counted down to −12 eV, or −17 for Se 4p and Br 4p. A shell may have gaps between its marks, so its centre is a mean and needn't be a level. Weight in a distant band can pull a mark far out, and the centre too.", "The shares of the highest filled and the lowest empty state are means over any states that are degenerate with them. Those within 0.3 eV can differ, since a flatter band nearby can outweigh that state.", "The rest of the states lies in shells that aren't named, such as most elements' outer s, or in no orbital, as between the atoms. Most metals' empty p shells aren't projected on, so their neighbours' counts and shares take in part of that weight.", "These states are calculated without spin–orbit coupling, which would split Br 4p and Se 4p.", "The remaining notes are on the crystal's structure and ground state.", "r²SCAN+rVV10 puts Cu's and Ag's filled d levels too high, so such a compound's gap is typically 0.6 to 1.1 eV too narrow, and can close."], "structure": {"cell": {"a": 7.853, "b": 4.807, "c": 11.84, "beta": 116.46}, "sites": [["Cu", "4e", 0.1847, 0.1648, 0.2478], ["Se", "4e", 0.3002, -0.0008, 0.6543], ["Se", "4e", 0.4233, 0.6733, 0.8414], ["Br", "4e", 0.0999, 0.0855, 0.8928]], "relaxed_in": "r²SCAN+rVV10", "starting_structure": "a calculated one from the Materials Project"}, "values": {"filled_shells": {"Cu 3d": {"electrons_per_atom": 9.7, "centre_eV": -1.6, "lower_mark_eV": -3.3, "upper_mark_eV": -0.5}, "Se 4p": {"electrons_per_atom": 4.1, "centre_eV": null, "lower_mark_eV": null, "upper_mark_eV": -0.9}, "Br 4p": {"electrons_per_atom": 5.6, "centre_eV": -2.75, "lower_mark_eV": -4.4, "upper_mark_eV": -0.6}}, "shares_within_0.3_eV_of_the_valence_band_top_percent": {"Cu 3d": 48, "Se 4p": 26, "Br 4p": 24, "the rest": 3}, "shares_within_0.3_eV_of_the_conduction_band_bottom_percent": {"Se 4p": 82, "Cu 3d": 6, "Br 4p": 3, "the rest": 9}, "shares_of_the_highest_filled_state_percent": {"Cu 3d": 50, "Br 4p": 27, "Se 4p": 21, "the rest": 2}, "shares_of_the_lowest_empty_state_percent": {"Se 4p": 84, "Br 4p": 5, "Cu 3d": 4, "the rest": 8}}, "ground_state": {"method": "r²SCAN+rVV10", "program": "our DFT code", "energy_above_hull_meV_per_atom": 0, "magnetic_order": "none"}, "notes_on_the_results": {"notes": ["Part of Se 4p lies far down, among the s bands, which pull its lower mark down to −7.5 eV, and can pull its centre too, which comes out at −3.89 eV, so neither is given as a value."]}, "run_times": {"this_property": ["Our DFT code, r²SCAN+rVV10 single point with density of states (16 atoms, 72 k-points, 576-point k-mesh for the density of states): 58 s on 16 vCPUs (AMD EPYC)."]}}